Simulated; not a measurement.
{"formula": "Ca3Ti2O7", "space_group": "Cmc2_1", "property": "point defect", "of": {"defect": "F on O's site", "site": ["O", "8b", 0.1976, 0.1861, 0.5164]}, "method": {"name": "r²SCAN supercell at one k-point, searched from several starting structures in PBEsol, corrected for its size, and set against HSE06's band edges", "program": "VASP 6.6.1, with our DFT code for the band edges and the permittivity, and pydefect 0.10.1 for the correction", "known_error": "Twenty donors' levels were 0.15 eV from measured ones on average, but the seven deeper than 0.1 eV were 0.4 off and the worst 1.4; formation energies were 0.5 eV off for Schottky and Frenkel pairs, nearly all in halides, and a like calculation of neutral oxygen vacancies was 0.8 eV off."}, "notes": ["Only the nearest neighbours are listed, so longer bonds may be left out. In such a compound of Ti, HSE06's gap may be too wide as well as too narrow, and the levels' depths err with it. The edges' error also passes into the formation energies of charged states, and of those with a shallow or localised carrier.", "The remaining notes are on the crystal's structure and ground state.", "The gap in r²SCAN is typically 20 to 30% too narrow, by our tests."], "caution": "Some of these results are doubtful; see the notes after them.", "structure": {"cell": {"a": 19.385, "b": 5.406, "c": 5.451}, "sites": [["Ca", "4a", 0, 0.2462, 0], ["Ca", "8b", 0.1876, 0.2415, 0.0761], ["Ti", "8b", 0.0996, 0.2499, 0.5438], ["O", "4a", 0, 0.3215, 0.5516], ["O", "8b", 0.0843, 0.0388, 0.2446], ["O", "8b", 0.1121, 0.4601, 0.824], ["O", "8b", 0.1976, 0.1861, 0.5164]], "relaxed_in": "r²SCAN", "starting_structure": "a calculated one from the Materials Project"}, "values": {"host_band_gap_eV": 4.06, "stable_charges": [1, 0], "transition_levels": [{"charges": "+1/0", "above_valence_band_eV": 4.06, "below_conduction_band_eV": 0.0, "kind": "shallow donor"}], "formation_energy_with_fermi_level_at_valence_band_top_eV": {"+1": -3.8, "0": 0.25}, "formation_energy_with_fermi_level_in_mid_gap_eV": -1.77, "growth_for_these_energies": {"favours_the_defect": "most", "chemical_potentials_from_elements_at_0_K_eV": {"F": -5.71, "O": -5.16}, "in_equilibrium_with": ["the phases into which the crystal would decompose, in its place", "solid Ca₂TiO₄ (structure by analogy)", "solid CaF₂ from the Materials Project", "solid TiO from the Materials Project"]}}, "ground_state": {"method": "r²SCAN", "program": "our DFT code", "energy_above_hull_meV_per_atom": 11, "magnetic_order": "none"}, "notes_on_the_results": {"notes": ["Charges from +1 to −1 were calculated, in a supercell of 96 atoms whose images lie 10.9 Å apart. There, at one mean-value k-point, away from Γ, VASP relaxed ten defect structures with PBEsol, and then, with r²SCAN, the best at each charge that the defect held. A relaxation stops, often at its first step in the second functional, once it is predicted to gain under 4 meV more in the first or 8 meV in the second, and that gain is counted. One that runs out of steps may have up to 50 meV left. The size correction (after Kumagai and Oba) uses a static permittivity of 25 to 100 by axis. Of three sites it is on the one that is lowest at a charge of +1, by 0.09 and 0.36 eV in PBEsol. Its other charges were started only there, and on another site its levels may differ. Of the four sites that O has, only three were calculated.", "Aligned by the mean electrostatic potential, HSE06's valence-band top lies 0.70 eV below r²SCAN's, and its conduction-band bottom 0.47 eV above r²SCAN's, whose gap is 2.89 eV with the supercell's settings. Unless it is said below, a deep level stays put while those edges move, so its depth changes by that edge's shift.", "The level (+1/0) is shallow: no deeper state of its electron was found by a search that began in PBEsol, and a hydrogen-like model with a calculated band mass of 0.93 free-electron masses binds it by under 0.01 eV.", "At a charge of +1, it has 3 Ca at 2.26 to 2.48 Å and 1 Ti at 2.30 Å, where O had 1 Ti at 1.94 Å and 3 Ca at 2.28 to 2.43 Å.", "These energies put the crystal 11 meV per atom above its competing phases of other formulas, which is within the functional's error, so it is taken as level with them, which narrows the chemical potentials' range or fixes them.", "At a charge of −1 the extra electrons spread widely from each of the search's usual starting structures that settled in PBEsol, whose conduction band lies too low. So four distorted starting structures were relaxed again at a k-point where that band lies 0.19 eV higher. None gave a settled structure with those electrons localised in the gap. A DX centre isn't ruled out.", "F₂ and O₂ are taken as no richer than at 1000 K and 1 bar, and all else is at 0 K. With the Fermi level less than 3.80 eV above the valence-band top its energy is below zero, so it would form until it had pushed the Fermi level back."]}, "run_times": {"this_property": ["Our DFT code, r²SCAN single point (24 atoms, 36 k-points): 16 s on 4 vCPUs (AMD EPYC).", "Our DFT code, HSE06 single point with band energies (24 atoms, 36 k-points, bands at 3 k-points): 1.9 min on 16 vCPUs (AMD EPYC).", "Our DFT code, r²SCAN single point with band energies (24 atoms, 72 k-points, bands at 4 k-points): 28 s on 4 vCPUs (AMD EPYC).", "Our DFT code, r²SCAN DFPT Γ-point phonons, permittivity and Born charges with their ground state (24 atoms, 75 k-points, further k-points of its own for the field's response): 2.0 min on 16 vCPUs (AMD EPYC).", "pydefect, finite-size charge corrections, 12 runs: 2 to 4 s each on 4 vCPUs, summing to 27 s.", "Its runs, timed or not, include those on the perfect crystal, and any on an element, but not those behind its hull of competing phases."]}}